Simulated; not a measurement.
{"series": "A molecule breaks one of a surface atom's bonds (the etchant: H₂O; the surface: α-cristobalite SiO₂(101) with 4.9 NH₂ per nm²; the site: 1; the bond: to *O (a back bond); the atom's end groups: (OH)₃; the atom's bonds to the solid: 1; the earlier steps: 2 × H₂O)", "what_changes": "the proton's relay", "about": "These values are gathered from the members' own records, and the series may have further members that aren't given here. A pair of members is compared in the methods that have both. The methods disagree on it if two put it in opposite orders, each by more than any stated margin, and it's otherwise too close to tell if one is within that margin. Signs are counted likewise. A percentage is null where the mean size is within the margin. Agreement between methods doesn't show that they're right.", "quantities": [{"quantity": "the barrier from the lowest earlier minimum on the surface to the saddle, in eV", "methods_and_checks": [{"for": ["H₂O"], "about": "Plane-wave PAW DFT on slabs in VASP 6.6.1, with no zero-point terms. A learned potential proposed the structures, r²SCAN+rVV10 converged them, and any other method is a single point on those. Where 17 saddles from the same search were set against experiments, mostly for small molecules on silicon and metals, r²SCAN+rVV10's energy from the gas was off by 0.38 eV on average (70% of their mean size), and too low in 16. Against seven measured activation energies of eliminations from silanes, halodisilanes and germanes in the gas, r²SCAN+rVV10 with zero-point terms was off by 0.18 eV on average (8%), and missed our mark on the changes between like reactions (0.28 eV off, or about 100% of their mean size). On those molecules ωB97M-V (7%) and CCSD(T) (5%) met our marks. The highest step of one atom's removal didn't predict the measured activation energies of eight whole etches of Si and SiO₂, and missed our mark. Three of those, all by halogens or their atoms, had a stage for which no path to a stable product was found, and the other five were off by 0.8 eV on average (about 80%). These checks, and any counts of repeated searches, are from calculations in our DFT code, another code. The quickest 26 of 28 steps that were searched afresh in both codes had the same sort of outcome, though in one a search found only a part of the path. Their r²SCAN+rVV10 barriers and other energies differed by a mean 0.018 eV (under 2%), and by at most 0.05 eV but for two reaction energies (0.13 and 0.28 eV), whose searches probably found different products. The other 2 weren't compared. RPBE has no dispersion term, so can put a state that dispersion binds, as it does a large adsorbed molecule, far too high. The methods' agreement is therefore also counted without it."}, {"for": ["none"], "about": "Plane-wave PAW DFT on slabs in VASP 6.6.1, with no zero-point terms. A learned potential proposed the structures, r²SCAN+rVV10 converged them, and any other method is a single point on those. Where 17 saddles from the same search were set against experiments, mostly for small molecules on silicon and metals, r²SCAN+rVV10's energy from the gas was off by 0.38 eV on average (70% of their mean size), and too low in 16. Against seven measured activation energies of eliminations from silanes, halodisilanes and germanes in the gas, r²SCAN+rVV10 with zero-point terms was off by 0.18 eV on average (8%), and missed our mark on the changes between like reactions (0.28 eV off, or about 100% of their mean size). On those molecules ωB97M-V (7%) and CCSD(T) (5%) met our marks. The highest step of one atom's removal didn't predict the measured activation energies of eight whole etches of Si and SiO₂, and missed our mark. Three of those, all by halogens or their atoms, had a stage for which no path to a stable product was found, and the other five were off by 0.8 eV on average (about 80%). These checks, and any counts of repeated searches, are from calculations in our DFT code, another code. The quickest 26 of 28 steps that were searched afresh in both codes had the same sort of outcome, though in one a search found only a part of the path. Their r²SCAN+rVV10 barriers and other energies differed by a mean 0.018 eV (under 2%), and by at most 0.05 eV but for two reaction energies (0.13 and 0.28 eV), whose searches probably found different products. The other 2 weren't compared. RPBE has no dispersion term, so can put a state that dispersion binds, as it does a large adsorbed molecule, far too high. The methods' agreement is therefore also counted without it. A value “on a cluster” is a hybrid's on the slab, corrected to the named method on a cluster that is cut from it, and so isn't independent of that hybrid's."}], "members": [{"member": "H₂O", "note": "Its own record lists a doubt. A proton is held on the way by the surface's own N, so the surface helps this path as a base or a relay would. ", "r²SCAN+rVV10": 1.34, "HSE06-D3(BJ)": 1.43, "rev-vdW-DF2": 1.24, "RPBE": 1.21}, {"member": "none", "note": "Its own record lists a doubt. A proton is held on the way by the surface's own N, so the surface helps this path as a base or a relay would. ", "r²SCAN+rVV10": 1.32, "CCSD(T) on a cluster": 1.45, "HSE06-D3(BJ)": 1.38, "rev-vdW-DF2": 1.2, "RPBE": 1.21, "ωB97M-V on a cluster": 1.37}], "agreement": {"margin": 0.03, "all methods but RPBE and CCSD(T) on a cluster and ωB97M-V on a cluster": {"on_each_member's_sign": {"agree": 2, "disagree": 0}, "on_each_pair's_order": {"agree": 0, "disagree": 0, "too_close_to_tell": 1}}, "all methods": {"on_each_member's_sign": {"agree": 2, "disagree": 0}, "on_each_pair's_order": {"agree": 0, "disagree": 0, "too_close_to_tell": 1}}, "HSE06-D3(BJ) against r²SCAN+rVV10": {"on_each_member's_sign": {"agree": 2, "disagree": 0}, "on_each_pair's_order": {"agree": 0, "disagree": 0, "too_close_to_tell": 1}, "mean_difference": 0.075, "mean_absolute_difference_as_percent_of_the_mean_size": 5.6, "mean_absolute_difference_in_changes_between_members_as_percent_of_their_mean_size": null}, "rev-vdW-DF2 against r²SCAN+rVV10": {"on_each_member's_sign": {"agree": 2, "disagree": 0}, "on_each_pair's_order": {"agree": 0, "disagree": 0, "too_close_to_tell": 1}, "mean_difference": -0.11, "mean_absolute_difference_as_percent_of_the_mean_size": 8.3, "mean_absolute_difference_in_changes_between_members_as_percent_of_their_mean_size": null}, "RPBE against r²SCAN+rVV10": {"on_each_member's_sign": {"agree": 2, "disagree": 0}, "on_each_pair's_order": {"agree": 0, "disagree": 0, "too_close_to_tell": 1}, "mean_difference": -0.12, "mean_absolute_difference_as_percent_of_the_mean_size": 9.0, "mean_absolute_difference_in_changes_between_members_as_percent_of_their_mean_size": null}}}, {"quantity": "the largest rise on the whole way from the reactants to the products, any desorption included, in eV", "methods_and_checks": [{"for": ["H₂O"], "about": "Plane-wave PAW DFT on slabs in VASP 6.6.1, with no zero-point terms. A learned potential proposed the structures, r²SCAN+rVV10 converged them, and any other method is a single point on those. Where 17 saddles from the same search were set against experiments, mostly for small molecules on silicon and metals, r²SCAN+rVV10's energy from the gas was off by 0.38 eV on average (70% of their mean size), and too low in 16. Against seven measured activation energies of eliminations from silanes, halodisilanes and germanes in the gas, r²SCAN+rVV10 with zero-point terms was off by 0.18 eV on average (8%), and missed our mark on the changes between like reactions (0.28 eV off, or about 100% of their mean size). On those molecules ωB97M-V (7%) and CCSD(T) (5%) met our marks. The highest step of one atom's removal didn't predict the measured activation energies of eight whole etches of Si and SiO₂, and missed our mark. Three of those, all by halogens or their atoms, had a stage for which no path to a stable product was found, and the other five were off by 0.8 eV on average (about 80%). These checks, and any counts of repeated searches, are from calculations in our DFT code, another code. The quickest 26 of 28 steps that were searched afresh in both codes had the same sort of outcome, though in one a search found only a part of the path. Their r²SCAN+rVV10 barriers and other energies differed by a mean 0.018 eV (under 2%), and by at most 0.05 eV but for two reaction energies (0.13 and 0.28 eV), whose searches probably found different products. The other 2 weren't compared. RPBE has no dispersion term, so can put a state that dispersion binds, as it does a large adsorbed molecule, far too high. The methods' agreement is therefore also counted without it."}, {"for": ["none"], "about": "Plane-wave PAW DFT on slabs in VASP 6.6.1, with no zero-point terms. A learned potential proposed the structures, r²SCAN+rVV10 converged them, and any other method is a single point on those. Where 17 saddles from the same search were set against experiments, mostly for small molecules on silicon and metals, r²SCAN+rVV10's energy from the gas was off by 0.38 eV on average (70% of their mean size), and too low in 16. Against seven measured activation energies of eliminations from silanes, halodisilanes and germanes in the gas, r²SCAN+rVV10 with zero-point terms was off by 0.18 eV on average (8%), and missed our mark on the changes between like reactions (0.28 eV off, or about 100% of their mean size). On those molecules ωB97M-V (7%) and CCSD(T) (5%) met our marks. The highest step of one atom's removal didn't predict the measured activation energies of eight whole etches of Si and SiO₂, and missed our mark. Three of those, all by halogens or their atoms, had a stage for which no path to a stable product was found, and the other five were off by 0.8 eV on average (about 80%). These checks, and any counts of repeated searches, are from calculations in our DFT code, another code. The quickest 26 of 28 steps that were searched afresh in both codes had the same sort of outcome, though in one a search found only a part of the path. Their r²SCAN+rVV10 barriers and other energies differed by a mean 0.018 eV (under 2%), and by at most 0.05 eV but for two reaction energies (0.13 and 0.28 eV), whose searches probably found different products. The other 2 weren't compared. RPBE has no dispersion term, so can put a state that dispersion binds, as it does a large adsorbed molecule, far too high. The methods' agreement is therefore also counted without it. A value “on a cluster” is a hybrid's on the slab, corrected to the named method on a cluster that is cut from it, and so isn't independent of that hybrid's."}], "members": [{"member": "H₂O", "note": "Its own record lists a doubt. It includes the relay's own desorption. In r²SCAN+rVV10 its surface after the step lies 0.23 eV above the lowest product found, so a better way to the gas may need up to that much less. A proton is held on the way by the surface's own N, so the surface helps this path as a base or a relay would. ", "r²SCAN+rVV10": 2.45, "HSE06-D3(BJ)": 2.34, "rev-vdW-DF2": 2.24, "RPBE": 1.21}, {"member": "none", "note": "Its own record lists a doubt. In r²SCAN+rVV10 its surface after the step lies 0.17 eV above the lowest product found, so a better way to the gas may need up to that much less. A proton is held on the way by the surface's own N, so the surface helps this path as a base or a relay would. ", "r²SCAN+rVV10": 1.57, "CCSD(T) on a cluster": 1.47, "HSE06-D3(BJ)": 1.51, "rev-vdW-DF2": 1.41, "RPBE": 1.21, "ωB97M-V on a cluster": 1.46}], "agreement": {"margin": 0.03, "all methods but RPBE and CCSD(T) on a cluster and ωB97M-V on a cluster": {"on_each_member's_sign": {"agree": 2, "disagree": 0}, "on_each_pair's_order": {"agree": 1, "disagree": 0}}, "all methods": {"on_each_member's_sign": {"agree": 2, "disagree": 0}, "on_each_pair's_order": {"agree": 0, "disagree": 0, "too_close_to_tell": 1}}, "HSE06-D3(BJ) against r²SCAN+rVV10": {"on_each_member's_sign": {"agree": 2, "disagree": 0}, "on_each_pair's_order": {"agree": 1, "disagree": 0}, "mean_difference": -0.085, "mean_absolute_difference_as_percent_of_the_mean_size": 4.2, "mean_absolute_difference_in_changes_between_members_as_percent_of_their_mean_size": 5.7}, "rev-vdW-DF2 against r²SCAN+rVV10": {"on_each_member's_sign": {"agree": 2, "disagree": 0}, "on_each_pair's_order": {"agree": 1, "disagree": 0}, "mean_difference": -0.185, "mean_absolute_difference_as_percent_of_the_mean_size": 9.2, "mean_absolute_difference_in_changes_between_members_as_percent_of_their_mean_size": 5.7}, "RPBE against r²SCAN+rVV10": {"on_each_member's_sign": {"agree": 2, "disagree": 0}, "on_each_pair's_order": {"agree": 0, "disagree": 0, "too_close_to_tell": 1}, "mean_difference": -0.8, "mean_absolute_difference_as_percent_of_the_mean_size": 39.8, "mean_absolute_difference_in_changes_between_members_as_percent_of_their_mean_size": 100.0}}}, {"quantity": "the saddle's energy from the gas, in eV", "methods_and_checks": [{"for": ["H₂O"], "about": "Plane-wave PAW DFT on slabs in VASP 6.6.1, with no zero-point terms. A learned potential proposed the structures, r²SCAN+rVV10 converged them, and any other method is a single point on those. Where 17 saddles from the same search were set against experiments, mostly for small molecules on silicon and metals, r²SCAN+rVV10's energy from the gas was off by 0.38 eV on average (70% of their mean size), and too low in 16. Against seven measured activation energies of eliminations from silanes, halodisilanes and germanes in the gas, r²SCAN+rVV10 with zero-point terms was off by 0.18 eV on average (8%), and missed our mark on the changes between like reactions (0.28 eV off, or about 100% of their mean size). On those molecules ωB97M-V (7%) and CCSD(T) (5%) met our marks. The highest step of one atom's removal didn't predict the measured activation energies of eight whole etches of Si and SiO₂, and missed our mark. Three of those, all by halogens or their atoms, had a stage for which no path to a stable product was found, and the other five were off by 0.8 eV on average (about 80%). These checks, and any counts of repeated searches, are from calculations in our DFT code, another code. The quickest 26 of 28 steps that were searched afresh in both codes had the same sort of outcome, though in one a search found only a part of the path. Their r²SCAN+rVV10 barriers and other energies differed by a mean 0.018 eV (under 2%), and by at most 0.05 eV but for two reaction energies (0.13 and 0.28 eV), whose searches probably found different products. The other 2 weren't compared. RPBE has no dispersion term, so can put a state that dispersion binds, as it does a large adsorbed molecule, far too high. The methods' agreement is therefore also counted without it."}, {"for": ["none"], "about": "Plane-wave PAW DFT on slabs in VASP 6.6.1, with no zero-point terms. A learned potential proposed the structures, r²SCAN+rVV10 converged them, and any other method is a single point on those. Where 17 saddles from the same search were set against experiments, mostly for small molecules on silicon and metals, r²SCAN+rVV10's energy from the gas was off by 0.38 eV on average (70% of their mean size), and too low in 16. Against seven measured activation energies of eliminations from silanes, halodisilanes and germanes in the gas, r²SCAN+rVV10 with zero-point terms was off by 0.18 eV on average (8%), and missed our mark on the changes between like reactions (0.28 eV off, or about 100% of their mean size). On those molecules ωB97M-V (7%) and CCSD(T) (5%) met our marks. The highest step of one atom's removal didn't predict the measured activation energies of eight whole etches of Si and SiO₂, and missed our mark. Three of those, all by halogens or their atoms, had a stage for which no path to a stable product was found, and the other five were off by 0.8 eV on average (about 80%). These checks, and any counts of repeated searches, are from calculations in our DFT code, another code. The quickest 26 of 28 steps that were searched afresh in both codes had the same sort of outcome, though in one a search found only a part of the path. Their r²SCAN+rVV10 barriers and other energies differed by a mean 0.018 eV (under 2%), and by at most 0.05 eV but for two reaction energies (0.13 and 0.28 eV), whose searches probably found different products. The other 2 weren't compared. RPBE has no dispersion term, so can put a state that dispersion binds, as it does a large adsorbed molecule, far too high. The methods' agreement is therefore also counted without it. A value “on a cluster” is a hybrid's on the slab, corrected to the named method on a cluster that is cut from it, and so isn't independent of that hybrid's."}]}, {"quantity": "the adsorption energy, in eV", "methods_and_checks": [{"for": ["H₂O"], "about": "Plane-wave PAW DFT on slabs in VASP 6.6.1, with no zero-point terms. A learned potential proposed the structures, r²SCAN+rVV10 converged them, and any other method is a single point on those. Where 17 saddles from the same search were set against experiments, mostly for small molecules on silicon and metals, r²SCAN+rVV10's energy from the gas was off by 0.38 eV on average (70% of their mean size), and too low in 16. Against seven measured activation energies of eliminations from silanes, halodisilanes and germanes in the gas, r²SCAN+rVV10 with zero-point terms was off by 0.18 eV on average (8%), and missed our mark on the changes between like reactions (0.28 eV off, or about 100% of their mean size). On those molecules ωB97M-V (7%) and CCSD(T) (5%) met our marks. The highest step of one atom's removal didn't predict the measured activation energies of eight whole etches of Si and SiO₂, and missed our mark. Three of those, all by halogens or their atoms, had a stage for which no path to a stable product was found, and the other five were off by 0.8 eV on average (about 80%). These checks, and any counts of repeated searches, are from calculations in our DFT code, another code. The quickest 26 of 28 steps that were searched afresh in both codes had the same sort of outcome, though in one a search found only a part of the path. Their r²SCAN+rVV10 barriers and other energies differed by a mean 0.018 eV (under 2%), and by at most 0.05 eV but for two reaction energies (0.13 and 0.28 eV), whose searches probably found different products. The other 2 weren't compared. RPBE has no dispersion term, so can put a state that dispersion binds, as it does a large adsorbed molecule, far too high. The methods' agreement is therefore also counted without it."}, {"for": ["none"], "about": "Plane-wave PAW DFT on slabs in VASP 6.6.1, with no zero-point terms. A learned potential proposed the structures, r²SCAN+rVV10 converged them, and any other method is a single point on those. Where 17 saddles from the same search were set against experiments, mostly for small molecules on silicon and metals, r²SCAN+rVV10's energy from the gas was off by 0.38 eV on average (70% of their mean size), and too low in 16. Against seven measured activation energies of eliminations from silanes, halodisilanes and germanes in the gas, r²SCAN+rVV10 with zero-point terms was off by 0.18 eV on average (8%), and missed our mark on the changes between like reactions (0.28 eV off, or about 100% of their mean size). On those molecules ωB97M-V (7%) and CCSD(T) (5%) met our marks. The highest step of one atom's removal didn't predict the measured activation energies of eight whole etches of Si and SiO₂, and missed our mark. Three of those, all by halogens or their atoms, had a stage for which no path to a stable product was found, and the other five were off by 0.8 eV on average (about 80%). These checks, and any counts of repeated searches, are from calculations in our DFT code, another code. The quickest 26 of 28 steps that were searched afresh in both codes had the same sort of outcome, though in one a search found only a part of the path. Their r²SCAN+rVV10 barriers and other energies differed by a mean 0.018 eV (under 2%), and by at most 0.05 eV but for two reaction energies (0.13 and 0.28 eV), whose searches probably found different products. The other 2 weren't compared. RPBE has no dispersion term, so can put a state that dispersion binds, as it does a large adsorbed molecule, far too high. The methods' agreement is therefore also counted without it. A value “on a cluster” is a hybrid's on the slab, corrected to the named method on a cluster that is cut from it, and so isn't independent of that hybrid's."}]}, {"quantity": "the reaction energy, in eV", "methods_and_checks": [{"for": ["H₂O"], "about": "Plane-wave PAW DFT on slabs in VASP 6.6.1, with no zero-point terms. A learned potential proposed the structures, r²SCAN+rVV10 converged them, and any other method is a single point on those. Where 17 saddles from the same search were set against experiments, mostly for small molecules on silicon and metals, r²SCAN+rVV10's energy from the gas was off by 0.38 eV on average (70% of their mean size), and too low in 16. Against seven measured activation energies of eliminations from silanes, halodisilanes and germanes in the gas, r²SCAN+rVV10 with zero-point terms was off by 0.18 eV on average (8%), and missed our mark on the changes between like reactions (0.28 eV off, or about 100% of their mean size). On those molecules ωB97M-V (7%) and CCSD(T) (5%) met our marks. The highest step of one atom's removal didn't predict the measured activation energies of eight whole etches of Si and SiO₂, and missed our mark. Three of those, all by halogens or their atoms, had a stage for which no path to a stable product was found, and the other five were off by 0.8 eV on average (about 80%). These checks, and any counts of repeated searches, are from calculations in our DFT code, another code. The quickest 26 of 28 steps that were searched afresh in both codes had the same sort of outcome, though in one a search found only a part of the path. Their r²SCAN+rVV10 barriers and other energies differed by a mean 0.018 eV (under 2%), and by at most 0.05 eV but for two reaction energies (0.13 and 0.28 eV), whose searches probably found different products. The other 2 weren't compared. RPBE has no dispersion term, so can put a state that dispersion binds, as it does a large adsorbed molecule, far too high. The methods' agreement is therefore also counted without it. A relay comes back unchanged, so it can't change this energy. Any differences here only show which forms of the surface and the product each case's search found."}, {"for": ["none"], "about": "Plane-wave PAW DFT on slabs in VASP 6.6.1, with no zero-point terms. A learned potential proposed the structures, r²SCAN+rVV10 converged them, and any other method is a single point on those. Where 17 saddles from the same search were set against experiments, mostly for small molecules on silicon and metals, r²SCAN+rVV10's energy from the gas was off by 0.38 eV on average (70% of their mean size), and too low in 16. Against seven measured activation energies of eliminations from silanes, halodisilanes and germanes in the gas, r²SCAN+rVV10 with zero-point terms was off by 0.18 eV on average (8%), and missed our mark on the changes between like reactions (0.28 eV off, or about 100% of their mean size). On those molecules ωB97M-V (7%) and CCSD(T) (5%) met our marks. The highest step of one atom's removal didn't predict the measured activation energies of eight whole etches of Si and SiO₂, and missed our mark. Three of those, all by halogens or their atoms, had a stage for which no path to a stable product was found, and the other five were off by 0.8 eV on average (about 80%). These checks, and any counts of repeated searches, are from calculations in our DFT code, another code. The quickest 26 of 28 steps that were searched afresh in both codes had the same sort of outcome, though in one a search found only a part of the path. Their r²SCAN+rVV10 barriers and other energies differed by a mean 0.018 eV (under 2%), and by at most 0.05 eV but for two reaction energies (0.13 and 0.28 eV), whose searches probably found different products. The other 2 weren't compared. RPBE has no dispersion term, so can put a state that dispersion binds, as it does a large adsorbed molecule, far too high. The methods' agreement is therefore also counted without it. A value “on a cluster” is a hybrid's on the slab, corrected to the named method on a cluster that is cut from it, and so isn't independent of that hybrid's. A relay comes back unchanged, so it can't change this energy. Any differences here only show which forms of the surface and the product each case's search found."}], "members": [{"member": "H₂O", "note": "Its own record lists a doubt. It's to the lowest product found. The path's own is +0.87 eV in r²SCAN+rVV10.", "r²SCAN+rVV10": 0.65, "HSE06-D3(BJ)": 0.67, "rev-vdW-DF2": 0.59, "RPBE": 0.02}, {"member": "none", "note": "Its own record lists a doubt. It's to the lowest product found. The path's own is +0.82 eV in r²SCAN+rVV10, from a higher form of the surface. This value counts from a form of the surface 0.06 eV below the prepared one in r²SCAN+rVV10. ", "r²SCAN+rVV10": 0.7, "HSE06-D3(BJ)": 0.73, "rev-vdW-DF2": 0.66, "RPBE": 0.16}], "agreement": {"margin": 0.03, "all methods but RPBE": {"on_each_member's_sign": {"agree": 2, "disagree": 0}, "on_each_pair's_order": {"agree": 1, "disagree": 0}}, "all methods": {"on_each_member's_sign": {"agree": 1, "disagree": 0, "too_close_to_tell": 1}, "on_each_pair's_order": {"agree": 1, "disagree": 0}}, "HSE06-D3(BJ) against r²SCAN+rVV10": {"on_each_member's_sign": {"agree": 2, "disagree": 0}, "on_each_pair's_order": {"agree": 1, "disagree": 0}, "mean_difference": 0.025, "mean_absolute_difference_as_percent_of_the_mean_size": 3.7, "mean_absolute_difference_in_changes_between_members_as_percent_of_their_mean_size": 20.0}, "rev-vdW-DF2 against r²SCAN+rVV10": {"on_each_member's_sign": {"agree": 2, "disagree": 0}, "on_each_pair's_order": {"agree": 1, "disagree": 0}, "mean_difference": -0.05, "mean_absolute_difference_as_percent_of_the_mean_size": 7.4, "mean_absolute_difference_in_changes_between_members_as_percent_of_their_mean_size": 40.0}, "RPBE against r²SCAN+rVV10": {"on_each_member's_sign": {"agree": 1, "disagree": 0, "too_close_to_tell": 1}, "on_each_pair's_order": {"agree": 1, "disagree": 0}, "mean_difference": -0.585, "mean_absolute_difference_as_percent_of_the_mean_size": 86.7, "mean_absolute_difference_in_changes_between_members_as_percent_of_their_mean_size": 180.0}}}]}